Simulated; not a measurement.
{"formula": "Mg2MnO4", "space_group": "P4_122", "property": "effective masses", "method": {"name": "r²SCAN+U without spin–orbit coupling or phonons, as the bare bands' conductivity masses, averaged over each edge's carriers at 300 K", "program": "The DFT code and BoltzTraP2 26.3.1"}, "notes": ["A carrier's mass is the harmonic mean over directions.", "The distance to the next band is the least at one k-point, among the states within 0.1 eV of the edge.", "A density-of-states mass is that of one band with both spins which would hold as many carriers.", "The moments are held in their order, which a real crystal may have lost at 300 K. Another order, even of nearly the same energy, can halve or double a heavy mass.", "These masses can depend strongly on the U, and with the same U two codes differed by a quarter in one of our tests. Real carriers in such a crystal may hop as small polarons, which are left out.", "Coordinates of k are in the reciprocal axes of the conventional cell.", "The remaining notes are on the crystal's structure and ground state.", "In our tests on oxides, the gap in r²SCAN with a U missed measured ones by 0.5 eV on average, and was about as often too wide as too narrow.", "r²SCAN+U can choose the wrong magnetic order, or give one to a crystal that really has none."], "caution": "Some of these results are doubtful; see the notes after them.", "values": {"electron_mass_mₑ": 5.1, "electron_masses_by_direction_mₑ": {"in the ab plane": 4.4, "along c": 7.6}, "electron_density_of_states_mass_mₑ": 5.0, "effective_density_of_conduction_states_at_300_K_per_cm3": 2.8e+20, "conduction_bottom_at": "near k = (0.5, 0.5, 0.23)", "distance_to_the_next_conduction_band_of_its_spin_eV": 0.0, "distance_to_the_conduction_bottom_of_the_other_spin_eV": 0.8, "hole_mass_mₑ": 5.8, "hole_masses_by_direction_mₑ": {"in the ab plane": 6.6, "along c": 4.5}, "hole_density_of_states_mass_mₑ": 4.4, "effective_density_of_valence_states_at_300_K_per_cm3": 2.3e+20, "valence_top_at": "X", "distance_to_the_next_valence_band_of_its_spin_eV": 0.01, "distance_to_the_valence_top_of_the_other_spin_eV": 0.26}, "structure": {"cell": {"a": 5.904, "c": 8.231}, "sites": [["Mg", "4a", 0, 0.2527, 0], ["Mg", "4c", 0.2496, 0.2496, 0.375], ["Mn", "4b", 0.5, 0.2506, 0], ["O", "8d", 0.0334, 0.2684, 0.7495], ["O", "8d", 0.2657, 0.4827, 0.9817]], "relaxed_in": "r²SCAN+U (U = 1.7 eV on Mn)", "starting_structure": "a guess, made by putting other elements into another crystal's structure, and relaxing or resizing it with learned potentials"}, "ground_state": {"method": "r²SCAN+U", "program": "dft", "energy_above_hull_meV_per_atom": 0, "magnetic_order": "ferromagnetic", "kind_of_order_is_decided_in_this_method": false}, "notes_on_the_results": {"notes": ["HSE06 puts the conduction bottom at M, so the electrons' masses may differ from these.", "The remaining notes are on the crystal's structure and ground state.", "The magnetic order is undecided, since the lowest states are too close to rank with confidence.", "The gap depends on the order: in r²SCAN+U and on the same k-points, another state, with opposed spins and no net moment, has a gap that is 0.23 eV wider."], "on_the_method": {"known_error": "We have no test on magnets or on bands as narrow as its electrons' and holes', whose masses depend strongly on the functional and the U, and whose real carriers often hop as small polarons."}}, "run_times": {"this_property": ["r²SCAN+U single point with band energies, 6 runs (28 atoms, 192 k-points, spin-polarised): from 24 s (bands at 1 k-point) to 4.8 min (bands at 320 k-points) on 16 vCPUs (AMD EPYC), summing to 11 min.", "BoltzTraP2, band interpolation and Boltzmann transport (28 atoms, 18 bands, 326 irreducible k-points): 7 s on 4 vCPUs (AMD EPYC).", "Together these used 2.9 vCPU-hours."]}}